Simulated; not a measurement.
{"material": "amorphous As₃₇Ge₂₄Se₃₉", "nominal_atomic_percent": {"As": 37.0, "Ge": 24.0, "Se": 39.0}, "how_its_cells_were_made": "A learned potential (a NEP) cooled 6 melts of about 99 atoms (starting temperature 1200 K) at 0.7 K/ps, under 0.3 GPa, and another, PET-MAD, annealed them. VASP, in r²SCAN+rVV10 without spin, then relaxed each glass's atoms and volume at 0 K. The melts were cooled under a load, which was chosen to bring six trial glasses near their measured densities. So fast a quench leaves more disorder than a real glass has, and the composition may really crystallise or unmix.", "cells": 6, "density": {"method": "The volume that VASP's r²SCAN+rVV10 gave after the learned potential's quench.", "known_error": "It was about 4% under the measured density in 32 chalcogenide glasses and films.", "g_per_cm3": 4.57}, "thermal_conductivity": {"method": "Calculated by the harmonic theory of Allen and Feldman, in r²SCAN+rVV10 without spin, by our plane-wave PAW DFT code. That relaxed each cell's atoms again at its volume, to 0.003 eV/Å, and found its force constants by perturbation theory, at 300 eV and Γ. They were interpolated to 4×4×4 wavevectors, with the long-ranged forces of the Born charges. A mode's diffusivity sums its couplings to the others by the heat flux, and we gave that sum's delta function a Gaussian's standard deviation of 0.44 to 0.47 meV, which is four spacings of the lower half of the modes. The modes have Bose–Einstein statistics, and the structure is frozen at every temperature. Anharmonicity, the long free paths of sound waves, any electrons' heat and a film's interfaces are left out.", "known_error": "It usually reads low, and it failed its check on changes. For about 35 chalcogenide glasses and films at room temperature, it gave a median of about 0.75 of the measured value, and 0.6 to 1.15 for eight in ten. Most bulk selenides read about 0.7, as did Ge₂Sb₂Te₅, the best-measured film, while one laboratory's films and two Te-rich glasses mostly read high. It followed the changes among bulk Ge–Ga–Se glasses, but among like tellurides it did worse than assuming none. Other temperatures are unchecked, and many such glasses soften or crystallise below 600 K.", "numerical_tests": "In tests on about ten chalcogenide cells, another k-point moved the value at 300 K by up to 4%, and the recommended 500 eV by about 1% at most. Leaving out the Born charges' forces lowered it by 2 to 6%. VASP's force constants, with our own sum, gave 7% more in one cell. Twice the atoms moved GeSe₂'s by −1 ± 3%.", "cautions": ["Some of these results are doubtful; see the notes after them."], "at_300_k_w_per_m_k": 0.168, "its_standard_error_over_the_cells": 0.004, "by_cell_at_300_k_w_per_m_k": {"1": 0.171, "2": 0.165, "3": 0.162, "4": 0.181, "5": 0.153, "6": 0.179}, "thermal_diffusivity_at_300_k_mm2_per_s": 0.119, "by_temperature_w_per_m_k": {"100 K": 0.149, "150 K": 0.16, "200 K": 0.165, "250 K": 0.167, "300 K": 0.168, "400 K": 0.17, "500 K": 0.17, "600 K": 0.171}, "notes_on_the_results": {"cautions": ["In cell 1, some interpolated modes away from Γ are imaginary, and are left out."]}}, "minimum_thermal_conductivity": {"method": "Cahill and Pohl's formula, for comparison, with the speeds of sound from Voigt's averages of VASP's r²SCAN+rVV10 elastic constants. For those a learned potential proposed how the ions follow a strain.", "known_error": "It reads high. For about 35 chalcogenides, the value at 300 K was a median 1.3 times the measured one, and 1.1 to 2.1 for eight in ten. Such cells' Young's moduli average about 14% under the measured ones, so the speeds are probably a little low.", "longitudinal_and_transverse_speeds_km_per_s": [2.6, 1.44], "at_300_k_w_per_m_k": 0.33, "at_high_temperature_w_per_m_k": 0.33}, "thermodynamics": {"method": "Our harmonic sums over the same r²SCAN+rVV10 modes of our DFT code, at constant volume.", "known_error": "They weren't checked against measurements. They leave out anharmonicity, expansion, the glass transition and the configurational entropy.", "heat_capacity_j_per_g_k": {"100 K": 0.219, "150 K": 0.267, "200 K": 0.29, "250 K": 0.303, "300 K": 0.31, "400 K": 0.318, "500 K": 0.322, "600 K": 0.324}, "vibrational_entropy_at_300_k_j_per_k_and_mole_of_atoms": 38.7, "zero_point_energy_mev_per_atom": 28.5}, "vibrations": {"method": "Our sums over the same harmonic r²SCAN+rVV10 modes and Allen–Feldman diffusivities of our DFT code, with the cells pooled. A participation ratio is 1 where all atoms share a mode's energy equally.", "known_error": "They weren't checked against measurements. In four cells of various glasses, VASP's wavenumbers agreed within about 5 cm⁻¹ (root mean square). So small a cell describes the lowest band poorly, and overstates a localised mode's participation ratio.", "columns": ["per cent of the modes", "their mean diffusivity in mm²/s", "per cent of the conductivity at 300 K", "their mean participation ratio at Γ", "per cent of the infrared intensity at Γ, by the Born charges of every cell"], "by_wavenumber_per_cm": {"0 to 20": [1.4, 0.671, 8.3, 0.34, 0.1], "20 to 40": [6.6, 0.338, 19.7, 0.45, 0.7], "40 to 60": [9.1, 0.248, 20.0, 0.45, 1.9], "60 to 80": [10.2, 0.187, 16.9, 0.46, 2.9], "80 to 100": [9.8, 0.147, 12.7, 0.46, 3.8], "100 to 120": [8.1, 0.114, 8.0, 0.43, 3.7], "120 to 140": [5.9, 0.078, 4.0, 0.34, 3.1], "140 to 160": [2.7, 0.028, 0.6, 0.17, 2.7], "160 to 180": [3.3, 0.02, 0.6, 0.14, 5.0], "180 to 200": [4.7, 0.024, 1.0, 0.14, 6.8], "200 to 220": [5.9, 0.019, 0.9, 0.14, 9.2], "220 to 240": [9.6, 0.027, 2.1, 0.19, 17.5], "240 to 260": [10.0, 0.035, 2.8, 0.22, 18.6], "260 to 280": [6.9, 0.031, 1.7, 0.16, 13.1], "280 to 300": [4.4, 0.02, 0.7, 0.11, 8.6], "300 to 320": [1.2, 0.007, 0.1, 0.06, 1.9], "320 to 340": [0.1, 0.002, 0.0, 0.02, 0.6]}}, "dielectric_response": {"method": "Perturbation theory in r²SCAN+rVV10 by our DFT code, on one shifted k-point, with the ions' part from the harmonic modes at Γ. One soft mode can dominate that part in a cell, so these are medians over every cell.", "known_error": "These weren't checked against measurements, and defect levels in a quenched cell's gap can inflate them. In 99 chalcogenide cells the electronic constant was a median 6% above that of a method in VASP, and the static one 9%. In cells 1, 2, 3 and 5, the program warned that the k-points may be too few for this response.", "electronic_dielectric_constant": 9.93, "static_dielectric_constant": 13.4, "mean_born_charges_e": {"As": 0.22, "Ge": 2.09, "Se": -1.52}}, "run_times": ["r²SCAN+rVV10 relaxation, perturbation theory with a field and Allen–Feldman sums in our DFT code, 6 runs (97 to 102 atoms): 690 to 1,003 s each on 16 vCPUs (AMD EPYC)."]}